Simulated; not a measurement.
{"formula": "CaFeGaO4", "space_group": "Cmcm", "property": "surface energy and band edges", "of": {"face": "(0 1 0)", "termination": "half a plane of O, with FeGa at 0.94 Å beneath it as cut"}, "method": {"name": "r²SCAN+U (U = 2.5 eV on Fe) on a slab, with HSE06 for the band edges that are marked so", "program": "dft", "known_error": "Magnets with a gap are untested, and on ten faces of other crystals ionisation energies were on average 0.8 eV too low in r²SCAN and 0.4 eV off in HSE06, and up to 1.7 and 1.1 too low. No slab in those tests had a U."}, "notes": ["The slab was started in the crystal's magnetic order, and no other was tried at the face.", "The band edges are the crystal's own, and leave out the face's states in the gap.", "The moments are sizes, for each element's outermost atoms, however deep those lie. Each is within a sphere whose radius is about 0.4 of its atom's shortest bond, so a change in that bond at the face changes the value by that alone.", "The cut leaves half of one plane on each side, and a face that ends in a whole plane can have very different values.", "The cut breaks 10.2 Ca–O (2.34 Å) bonds per nm², for the two new faces together.", "With a U, the d or f electrons at a face may have several states, and no other was sought.", "The slab is bare and stoichiometric. A learned potential (PET-OMat) chose its cut and starting positions, from which r²SCAN+U relaxed it, with its middle held. A reconstruction may have been missed.", "The remaining notes are on the crystal's structure and ground state.", "In our tests on oxides, the gap in r²SCAN with a U missed measured ones by 0.5 eV on average, and was about as often too wide as too narrow.", "r²SCAN+U can choose the wrong magnetic order, or give one to a crystal that really has none."], "values": {"surface_energy_J_per_m2": 0.71, "ionisation_energy_eV": 8.01, "electron_affinity_eV": 4.98, "ionisation_energy_hse06_eV": 8.83, "electron_affinity_hse06_eV": 4.68, "gap_at_face_eV": 2.16, "filled_surface_states_above_valence_top_eV": 0.87, "tensile_surface_stress_averaged_over_directions_N_per_m": 0.3, "outer_atoms_move_out_from_slab_middle_A": {"O": -0.04}, "moment_within_spheres_of_topmost_atoms_μB": {"Fe": 3.71}, "their_moment_within_spheres_in_the_crystal_μB": {"Fe": 3.78}}, "structure": {"cell": {"a": 6.106, "b": 9.284, "c": 6.403}, "sites": [["Ca", "4a", 0, 0, 0], ["Fe", "4c", 0, 0.353, 0.25], ["Ga", "4c", 0, 0.646, 0.25], ["O", "8f", 0, 0.2523, 0.5046], ["O", "8g", 0.2206, 0.5023, 0.25]], "relaxed_in": "r²SCAN+U (U = 2.5 eV on Fe)", "starting_structure": "a calculated one from the Alexandria database", "slab": {"atoms": 140, "thickness_A": 23.2, "surface_cell": {"a": 6.11, "b": 12.81, "gamma": 90.0}}}, "ground_state": {"method": "r²SCAN+U", "program": "dft", "energy_above_hull_meV_per_atom": 73, "magnetic_order": "antiferromagnetic"}, "run_times": {"this_property": ["The learned potential PET-OMat, first guess at the structure, which DFT may not use (28 atoms): 15 s on 4 vCPUs (AMD EPYC).", "The learned potential PET-OMat, screening and relaxations of candidate slabs, 4 runs: from 67 s (at most 96 atoms, 1 face) to 9.5 min (at most 200 atoms, 7 faces) on 16 vCPUs, summing to 17 min.", "r²SCAN+U relaxation in a fixed cell, 6 runs (6 k-points, spin-polarised, cell with vacuum): from 66 s (84 atoms, 5 steps) to 2.3 min (112 atoms, 6 steps) on 16 vCPUs, summing to 10 min.", "r²SCAN+U single point, 12 runs (spin-polarised): from 13 s (28 atoms, 40 k-points) to 2.3 min (140 atoms, 8 k-points, cell with vacuum) on 16 vCPUs, summing to 10 min.", "r²SCAN+U single point with band energies, 4 runs (spin-polarised): from 11 s (28 atoms, 32 k-points, bands at 1 k-point) to 4.5 min (140 atoms, 8 k-points, bands at 14 k-points, cell with vacuum) on 16 vCPUs, summing to 11 min.", "r²SCAN+U single point with band energies (28 atoms, 18 k-points, bands at 1 k-point, spin-polarised): 42 s on 4 vCPUs (Intel Xeon).", "HSE06 single point with band energies (28 atoms, 18 k-points, bands at 2 k-points, spin-polarised): 46 s on 16 vCPUs (Intel Xeon).", "HSE06 single point, 3 runs (spin-polarised, cell with vacuum): from 1.9 min (84 atoms, 2 k-points) to 3.6 min (56 atoms, 6 k-points) on 16 vCPUs (AMD EPYC), summing to 7.7 min.", "Together these used 15 vCPU-hours.", "These runs were for 3 cuts of its faces together."]}}